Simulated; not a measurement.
{"formula": "IrV3O9", "space_group": "C2/c", "property": "point defect", "of": {"defect": "O vacancy", "site": ["O", "8f", 0.1026, 0.3922, 0.9095]}, "method": {"name": "r²SCAN supercell at one k-point, searched from several starting structures in PBEsol, corrected for its size, and set against HSE06's band edges", "program": "VASP 6.6.1, with our DFT code for the band edges and the permittivity, and pydefect 0.10.1 for the correction", "known_error": "Seven anion vacancies' levels were 0.6 eV from measured ones on average; formation energies were 0.5 eV off for Schottky and Frenkel pairs, nearly all in halides, and a like calculation of neutral oxygen vacancies was 0.8 eV off."}, "notes": ["Charges from +2 to 0 were calculated, in a supercell of 78 atoms whose images lie 10.1 Å apart. There, at one mean-value k-point, away from Γ, VASP relaxed eight defect structures with PBEsol, and then, with r²SCAN, the best at each charge that the defect held. A relaxation stops, often at its first step in the second functional, once it is predicted to gain under 4 meV more in the first or 8 meV in the second, and that gain is counted. One that runs out of steps may have up to 50 meV left. The size correction (after Kumagai and Oba) uses a static permittivity of 10.7 to 13.1 by axis. Of three sites it is on the one that is lowest at a charge of +2, by 1.21 and 1.22 eV in PBEsol. Its other charges were started only there, and on another site its levels may differ. Of the five sites that O has, only three were calculated.", "O₂ is taken as no richer than at 1000 K and 1 bar, and all else is at 0 K."], "caution": "Some of these results are doubtful; see the notes after them.", "structure": {"cell": {"a": 14.072, "b": 6.981, "c": 10.053, "beta": 126}, "sites": [["Ir", "4c", 0.25, 0.25, 0], ["V", "4e", 0, 0.4746, 0.25], ["V", "8f", 0.1221, 0.1002, 0.1814], ["O", "4a", 0, 0, 0], ["O", "8f", 0.0732, 0.327, 0.1953], ["O", "8f", 0.1026, 0.3922, 0.9095], ["O", "8f", 0.1619, 0.0392, 0.8418], ["O", "8f", 0.2314, 0.1254, 0.1613]], "relaxed_in": "r²SCAN", "starting_structure": "a calculated one from the Alexandria database"}, "values": {"host_band_gap_eV": 1.67, "stable_charges": [0], "further_charges_may_be_stable": true, "transition_levels": [], "formation_energy_with_fermi_level_at_valence_band_top_eV": {"0": 2.04}, "formation_energy_with_fermi_level_in_mid_gap_eV": 2.04, "growth_for_these_energies": {"favours_the_defect": "most", "chemical_potentials_from_elements_at_0_K_eV": {"O": -1.4}, "in_equilibrium_with": ["solid V₂O₅ from our own calculations", "solid V₆O₁₃ from the Materials Project"]}}, "ground_state": {"method": "r²SCAN", "program": "our DFT code", "energy_above_hull_meV_per_atom": 4, "magnetic_order": "none"}, "notes_on_the_results": {"notes": ["Aligned by the mean electrostatic potential, HSE06's valence-band top lies 0.53 eV below r²SCAN's, and its conduction-band bottom 0.40 eV above r²SCAN's, whose gap is 0.73 eV with the supercell's settings. These values leave out spin–orbit coupling, which narrows the ground state's gap by 0.07 eV. Unless it is said below, a deep level stays put while those edges move, so its depth changes by that edge's shift.", "The defect is neutral at every Fermi level, with no level in the gap.", "At a charge of 0, its nearest V (at first 1.67 Å away) moves about 0.35 Å inwards, and its nearest Ir (at first 1.97 Å away) moves about 0.5 Å inwards.", "These energies put the crystal 4 meV per atom above its competing phases of other formulas, which is within the functional's error, so it is taken as level with them, which narrows the chemical potentials' range or fixes them.", "No run was made at a negative charge, since the search stops where PBEsol shows no level of the defect's own for more electrons, so such a state isn't ruled out.", "At a charge of +2, the V that has lost its O may regain a fourth bond by sharing an anion from nearby. Two thirds of such vacancies relaxed to that form in our runs, but no starting structure had it, and this one may have missed it. Of eight that missed it and were repeated in a larger supercell, two reached it there, in zircon-type YVO₄ and ScVO₄, and their energies fell by 1.7 and 1.0 eV. So here the energy at +2 may be too high, and a level too low or missing.", "The remaining notes are on the crystal's structure and ground state.", "In our tests on compounds of Rh, Ir, Pd, Pt or Au with oxygen or a halogen, so narrow a gap in r²SCAN was typically 45 to 65% narrower than HSE06's, which may itself be too wide."]}, "run_times": {"this_property": ["Our DFT code, r²SCAN single point (26 atoms, 30 k-points): 15 s on 4 vCPUs (Intel Xeon).", "Our DFT code, HSE06 single point with band energies (26 atoms, 45 k-points, bands at 3 k-points): 7.9 min on 16 vCPUs (Intel Xeon).", "Our DFT code, r²SCAN single point with band energies (26 atoms, 60 k-points, bands at 4 k-points): 13 s on 16 vCPUs (Intel Xeon).", "Our DFT code, r²SCAN DFPT Γ-point phonons, permittivity and Born charges with their ground state (26 atoms, 60 k-points, further k-points of its own for the field's response): 5.2 min on 16 vCPUs (Intel Xeon).", "pydefect, finite-size charge corrections, 5 runs: 2 s each on 4 vCPUs, summing to 10 s.", "Its runs, timed or not, include those on the perfect crystal, and any on an element, but not those behind its hull of competing phases."]}}